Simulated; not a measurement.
{"formula": "Cs2NaCeCl6", "space_group": "Fm-3m", "property": "effective masses", "method": {"name": "r²SCAN+U without spin–orbit coupling or phonons, as the bare bands' conductivity masses, averaged over each edge's carriers at 300 K", "program": "The DFT code and BoltzTraP2 26.3.1"}, "notes": ["The distance to the next band is the least at one k-point, among the states within 0.1 eV of the edge.", "A density-of-states mass is that of one band with both spins which would hold as many carriers.", "The moments are held in their order, which a real crystal may have lost at 300 K. Another order, even of nearly the same energy, can halve or double a heavy mass.", "Values are capped at 50 mₑ. A heavier mass is only rough, and the interpolation's noise can make it far too light.", "These masses can depend strongly on the U, and with the same U two codes differed by a quarter in one of our tests. Real carriers in such a crystal may hop as small polarons, which are left out.", "The remaining notes are on the crystal's structure and ground state.", "In our tests on UO₂, CeO₂ and CeF₃, the gap in r²SCAN+U was about 1 to 3 eV too narrow (against the measured gaps in Chen and Kaltsoyannis, J. Phys. Chem. C 126, 11426, 2022; Lukens et al., Chemical Science, 2023; and Itoh et al., Journal of Luminescence, 2009).", "r²SCAN+U can choose the wrong magnetic order, or give one to a crystal that really has none."], "caution": "Some of these results are doubtful; see the notes after them.", "structure": {"cell": {"a": 10.963}, "sites": [["Cs", "8c", 0.25, 0.25, 0.25], ["Na", "4a", 0, 0, 0], ["Ce", "4b", 0.5, 0.5, 0.5], ["Cl", "24e", 0.2497, 0, 0]], "relaxed_in": "r²SCAN+U (U = 1 eV on Ce)", "starting_structure": "a calculated one from the Materials Project"}, "values": {"electron_mass_mₑ": "over 50", "electron_density_of_states_mass_mₑ": 20, "effective_density_of_conduction_states_at_300_K_per_cm3": 2.3e+21, "conduction_bottom_at": "L", "distance_to_the_next_conduction_band_of_its_spin_eV": 0.0, "distance_to_the_conduction_bottom_of_the_other_spin_eV": 0.85, "hole_mass_mₑ": "over 50", "hole_density_of_states_mass_mₑ": 24, "effective_density_of_valence_states_at_300_K_per_cm3": 2.9e+21, "valence_top_at": "W", "distance_to_the_next_valence_band_of_its_spin_eV": 2.25, "distance_to_the_valence_top_of_the_other_spin_eV": 2.26}, "ground_state": {"method": "r²SCAN+U", "program": "dft", "energy_above_hull_meV_per_atom": 0, "magnetic_order": "ferromagnetic", "kind_of_order_is_decided_in_this_method": false}, "notes_on_the_results": {"notes": ["Electrons, whose edge lies at L: 76 mₑ in all directions. Their density-of-states mass, that of one band with both spins which would hold as many carriers as all their valleys do, is 20.5 mₑ. At the edge's own wavevector, the next band of its spin lies 0.06 eV higher. Among the states within 0.1 eV of the edge, that vertical distance falls to zero. The other spin's edge lies about 0.85 eV higher.", "The valence band comes within 0.02 eV of its top at L too.", "Holes, whose edge lies at W: 43000 mₑ in all directions. Their band comes within 0.02 eV of that edge at L, where the gap counts as direct. Their density-of-states mass, that of one band with both spins which would hold as many carriers as all their valleys do, is 24.0 mₑ. At the edge's own wavevector, the next band of its spin lies 2.44 eV lower. Among the states within 0.1 eV of the edge, that vertical distance falls to about 2.25 eV. The other spin's edge lies about 2.26 eV lower.", "The gap of these bands, 2.15 eV, is well under HSE06's, 4.84, so their edges may be other states than the real ones, or have other shapes.", "The conduction band may be cerium's 4f, which r²SCAN misplaces.", "A check of the slopes at some points suggests that the interpolation makes the electrons about 12% too heavy.", "A check of the slopes at some points suggests that the interpolation makes the holes about 8% too light.", "The remaining notes are on the crystal's structure and ground state.", "The magnetic order is undecided, since the lowest states are too close to rank with confidence. The spins lie 7.8 Å or more apart and hardly couple, so they would be paramagnetic at all but the lowest temperatures."], "on_the_method": {"known_error": "We have no test on magnets or on bands as narrow as its electrons' and holes', whose masses depend strongly on the functional and the U, and whose real carriers often hop as small polarons."}}, "run_times": {"this_property": ["r²SCAN+U single point with band energies, 2 runs (10 atoms, 128 k-points, spin-polarised): 20 s (bands at 1 k-point) and 26 s (bands at 16 k-points) on 4 vCPUs (AMD EPYC).", "r²SCAN+U single point with band energies, 3 runs (10 atoms, 128 k-points, spin-polarised): from 13 s (bands at 32 k-points) to 33 s (bands at 320 k-points) on 16 vCPUs (AMD EPYC), summing to 78 s.", "BoltzTraP2, band interpolation and Boltzmann transport (10 atoms, 4 bands, 16 irreducible k-points): 4 s on 4 vCPUs (AMD EPYC).", "Together these used 24 vCPU-minutes."]}}